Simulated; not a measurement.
{"formula": "Ru2AlB2", "space_group": "I4/mmm", "property": "electric field gradients and quadrupole couplings", "method": {"name": "r²SCAN", "program": "dft", "known_error": "In our tests on 74 crystals, 83 quadrupole couplings of various elements lay typically 10% from the measured ones, and within 25% four times in five, though small ones can be far off."}, "notes": ["The gradients are for atoms at rest. Vzz is the tensor's principal value of largest size. A coupling is the size of eQVzz/h, for the isotope's tabulated quadrupole moment Q (Stone, IAEA, INDC(NDS)-0833, 2021)."], "caution": "Some of these results are doubtful; see the notes after them.", "values": {"sites": {"Ru": {"Vzz_1e21_V_per_m2": -8.13, "asymmetry": 0.0, "isotope": "101Ru", "quadrupole_coupling_size_MHz": 90.4, "highest_NQR_line_MHz": 27.1}, "Al": {"Vzz_1e21_V_per_m2": 0.47, "asymmetry": 0.0, "Vzz_axis": "along c", "isotope": "27Al", "quadrupole_coupling_size_MHz": 1.67, "highest_NQR_line_MHz": 0.5}, "B": {"Vzz_1e21_V_per_m2": -1.11, "asymmetry": 0.0, "isotope": "11B", "quadrupole_coupling_size_MHz": 1.09, "highest_NQR_line_MHz": 0.545}}}, "structure": {"cell": {"a": 2.89, "c": 12.815}, "sites": [["Ru", "4e", 0, 0, 0.3774], ["Al", "2a", 0, 0, 0], ["B", "4d", 0, 0.5, 0.25]], "relaxed_in": "r²SCAN", "starting_structure": "a calculated one from the Alexandria database"}, "ground_state": {"method": "r²SCAN", "program": "dft", "energy_above_hull_meV_per_atom": 96, "magnetic_order": "none"}, "notes_on_the_results": {"notes": ["By Löwdin's projections, Al's p orbital along the axis of Vzz holds 0.69 electrons, and the two across it 0.76 each on average. These counts move charge from anions to cations, so they compare only between sites with like neighbours, and to about 0.03 electron. In our tests an imbalance of under 0.2 electron followed the gradient poorly.", "At Ru and B, a coarser mesh of k-points may change the gradient by up to a quarter, or by 0.04 × 10²¹ V/m² where it is small."]}, "run_times": {"this_property": ["r²SCAN single point with electric field gradients, 2 runs (5 atoms): 15 s (3,456 k-points) and 34 s (8,000 k-points) on 4 vCPUs (Intel Xeon).", "r²SCAN single point (5 atoms, 1,600 k-points): 8 s on 4 vCPUs (Intel Xeon).", "Together these used 3.8 vCPU-minutes."]}}